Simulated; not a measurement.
{"series": "Reduction of Mo(V) with 1 × fluoride, at a net charge of q, to Mo(IV), with a proton for each electron", "what_changes": "the net charge q, by protons", "about": "These values are gathered from the members' own records, and the series may have further members that aren't given here. A pair of members is compared in the methods that have both. The methods disagree on it if two put it in opposite orders, each by more than any stated margin, and it's otherwise too close to tell if one is within that margin. Signs are counted likewise. A percentage is null where the mean size is within the margin. Agreement between methods doesn't show that they're right.", "quantities": [{"quantity": "standard potential against the hydrogen electrode, in V, with 12 outer waters", "methods_and_checks": ["Single points in def2-TZVPD and SMD water, with any CCSD(T) in a local approximation (DLPNO) and near its basis limit, on B3LYP-D4's structures and vibrations of the lowest forms that a learned potential proposed, at 25 °C. Any CCSD(T) has ωB97M-V's outer waters. All methods share their arrangements, which scatter by about 6 kJ/mol a solute, so small differences between members may be chance. Against 76 potentials that were measured, or follow from measured constants, ωB97M-V's values with 12 outer waters were 0.20 V off on average (34% of their mean size), with a mean error of +0.12. The other methods' average misses were: PBE0-D3(BJ) 0.19, r²SCAN-D4 0.31, CCSD(T) 0.08 (on 12). Between like-charged cases that differ only in the ion or the ligand, the 104 changes were off by 35% of their measured mean size, and 96% of the 83 of 0.2 V or more had the right sign. Within one oxidation state, the 46 changes were off by 14% of their measured mean size, and 100% of the 35 of 0.2 V or more had the right sign. The check of ωB97M-V, whose marks were 0.3 V, 50% and 85%, was passed."], "members": [{"member": "q = 0", "note": "[MoOF(OH)₂(H₂O)₂] + H⁺ + e⁻ ⇌ [MoF(OH)₃(H₂O)₂].", "ωB97M-V": -0.28, "PBE0-D3(BJ)": -0.36, "r²SCAN-D4": -0.64}, {"member": "q = −1", "note": "[MoOF(OH)₃(H₂O)]⁻ + H⁺ + e⁻ ⇌ [MoF(OH)₄(H₂O)]⁻.", "ωB97M-V": -0.3, "PBE0-D3(BJ)": -0.35, "r²SCAN-D4": -0.64}, {"member": "q = −2", "note": "[MoOF(OH)₄]²⁻ + H⁺ + e⁻ ⇌ [MoF(OH)₅]²⁻.", "ωB97M-V": -0.27, "PBE0-D3(BJ)": -0.33, "r²SCAN-D4": -0.63}], "agreement": {"margin": 0.05, "all methods": {"on_each_member's_sign": {"agree": 3, "disagree": 0}, "on_each_pair's_order": {"agree": 0, "disagree": 0, "too_close_to_tell": 3}}, "PBE0-D3(BJ) against ωB97M-V": {"on_each_member's_sign": {"agree": 3, "disagree": 0}, "on_each_pair's_order": {"agree": 0, "disagree": 0, "too_close_to_tell": 3}, "mean_difference": -0.0633, "mean_absolute_difference_as_percent_of_the_mean_size": 22.4, "mean_absolute_difference_in_changes_between_members_as_percent_of_their_mean_size": null}, "r²SCAN-D4 against ωB97M-V": {"on_each_member's_sign": {"agree": 3, "disagree": 0}, "on_each_pair's_order": {"agree": 0, "disagree": 0, "too_close_to_tell": 3}, "mean_difference": -0.353, "mean_absolute_difference_as_percent_of_the_mean_size": 124.7, "mean_absolute_difference_in_changes_between_members_as_percent_of_their_mean_size": null}}}, {"quantity": "standard potential against the hydrogen electrode, in V, with no outer waters", "methods_and_checks": ["Single points in def2-TZVPD and SMD water, with any CCSD(T) in a local approximation (DLPNO) and near its basis limit, on B3LYP-D4's structures and vibrations of the lowest forms that a learned potential proposed, at 25 °C. Each species' form was chosen by ωB97M-V, allowing for outer waters, and so needn't be its lowest without them, or in another method. Against 76 potentials that were measured, or follow from measured constants, ωB97M-V's values with no outer waters were 0.47 V off on average (83% of their mean size), with a mean error of +0.43. The other methods' average misses were: PBE0-D3(BJ) 0.36, r²SCAN-D4 0.27, LC-ωPBE-D3(BJ) 0.44, CCSD(T) 0.29 (on 12). Between like-charged cases that differ only in the ion or the ligand, the 104 changes were off by 29% of their measured mean size, and 99% of the 83 of 0.2 V or more had the right sign. Within one oxidation state, the 46 changes were off by 18% of their measured mean size, and 100% of the 35 of 0.2 V or more had the right sign. The check of ωB97M-V, whose marks were 0.3 V, 50% and 85%, was missed."], "members": [{"member": "q = 0", "note": "[MoOF(OH)₂(H₂O)₂] + H⁺ + e⁻ ⇌ [MoF(OH)₃(H₂O)₂].", "ωB97M-V": -0.25, "PBE0-D3(BJ)": -0.34, "r²SCAN-D4": -0.61, "LC-ωPBE-D3(BJ)": -0.2}, {"member": "q = −1", "note": "[MoOF(OH)₃(H₂O)]⁻ + H⁺ + e⁻ ⇌ [MoF(OH)₄(H₂O)]⁻.", "ωB97M-V": -0.48, "PBE0-D3(BJ)": -0.59, "r²SCAN-D4": -0.85, "LC-ωPBE-D3(BJ)": -0.42}, {"member": "q = −2", "note": "[MoOF(OH)₄]²⁻ + H⁺ + e⁻ ⇌ [MoF(OH)₅]²⁻.", "ωB97M-V": -0.28, "PBE0-D3(BJ)": -0.39, "r²SCAN-D4": -0.67, "LC-ωPBE-D3(BJ)": -0.22}], "agreement": {"margin": 0.05, "all methods": {"on_each_member's_sign": {"agree": 3, "disagree": 0}, "on_each_pair's_order": {"agree": 2, "disagree": 0, "too_close_to_tell": 1}}, "PBE0-D3(BJ) against ωB97M-V": {"on_each_member's_sign": {"agree": 3, "disagree": 0}, "on_each_pair's_order": {"agree": 2, "disagree": 0, "too_close_to_tell": 1}, "mean_difference": -0.103, "mean_absolute_difference_as_percent_of_the_mean_size": 30.7, "mean_absolute_difference_in_changes_between_members_as_percent_of_their_mean_size": 8.7}, "r²SCAN-D4 against ωB97M-V": {"on_each_member's_sign": {"agree": 3, "disagree": 0}, "on_each_pair's_order": {"agree": 2, "disagree": 0, "too_close_to_tell": 1}, "mean_difference": -0.373, "mean_absolute_difference_as_percent_of_the_mean_size": 110.9, "mean_absolute_difference_in_changes_between_members_as_percent_of_their_mean_size": 13.0}, "LC-ωPBE-D3(BJ) against ωB97M-V": {"on_each_member's_sign": {"agree": 3, "disagree": 0}, "on_each_pair's_order": {"agree": 2, "disagree": 0, "too_close_to_tell": 1}, "mean_difference": 0.0567, "mean_absolute_difference_as_percent_of_the_mean_size": 16.8, "mean_absolute_difference_in_changes_between_members_as_percent_of_their_mean_size": 4.3}}}]}